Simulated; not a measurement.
{"step": "ScCp3* → Sc(cyclo[CCHCHCHCH])Cp2* + H*", "covered_by": "CH3*, 14 in the cell, or 6.9 a nm²", "abbreviations": {"Cp": "cyclopentadienyl, C5H5"}, "face": "Al₃Sc(111)", "about": "Part of a network of reactions for the thermal atomic layer deposition of Al3Sc on itself. The slab was cut from the crystal at rev-vdW-DF2's lattice (a = 4.094 Å), and is 7.3 Å thick, with its lowest 50% of atoms held and Al and Sc outermost. In rev-vdW-DF2 it had the lowest surface energy of 9 endings of 5 low-index faces that aren't polar, each in its smallest cell, at chemical potentials midway between those of the film's equilibria with its two neighbouring solids. In rev-vdW-DF2's tests of this slab with Cl, CO and an adatom, a finer k-mesh than the energies' moved an energy of adsorption by up to 0.03 eV (2.3%), a wider cell (where the site was the same) by 0.04 eV (2.8%), and more held layers by 0.11 eV (7.6%), where the percentages are of those energies' mean size.", "method": "Plane-wave PAW DFT in our DFT code. rev-vdW-DF2 made the structures and vibrations, from starts that learned potentials proposed, and r²SCAN+rVV10, optB88-vdW and RPBE are single points on those structures. optB88-vdW is close kin to rev-vdW-DF2, so their agreement shows little. RPBE has no dispersion, so it binds large fragments too weakly, to the slab and to each other. A star marks what is adsorbed. Energies are electronic, with no zero-point energy unless they say so. PET-MAD ran with D3 dispersion. The slab is Al84Sc28, with its lowest 56 atoms held, in a cell of 2.03 nm² by 27.5 Å, with a dipole correction. Its k-mesh is 2×2 shifted for structures and 2×2 shifted for energies, which are extrapolated from a Gaussian smearing of 0.2 eV. Each energy had a search for lower electronic states. rev-vdW-DF2's also tested for a magnet, and the other methods have spin only where it found one. In a bond or a structure the slab's atoms are marked (s) and the layer's (l), and z is from the slab's highest atom under the layer alone. Atoms count as bonded within 1.22 times the sum of their covalent radii plus 0.1 Å, and hollows of different stacking aren't told apart. Wavenumbers are with the slab held still, so by the reduced mass the stretch of a bond to one of its atoms is too low, by up to about half where that atom is much the lighter. The layer is held still too, so the stretch of a heavy atom's bond to one of its light atoms can be several times too low. The layer's copies are spectators, and whatever the equation names is added to them. Every structure has that same count, which stay whole on the slab but are arranged anew, and its energy is taken against the layer alone, as its own search arranged it, which needn't be the lowest way. What is added can squeeze the spectators into the rest of a small cell, which can cost more than on a wide face at this coverage. Only a metal atom that is added, bare or in a complex, may bond to spectators, and not if one of its ligands is their like. Any other bond to one counts as another species, and so as another step. Whether such a layer would form, or last at a process's temperature, isn't tested here. Each reactant and product is at its lowest found, in a cell of its own with the whole layer. But ScCp3* was sought by landing the free molecule, so a lower form may lie behind a barrier. A path may pass through such a form, and the values still count from the given one.", "the_layer_alone_in_rev-vdW-DF2": {"copies_by_their_bonds": {"C to 1 Al and 1 Sc": 14}}, "search": "The learned potential PET-MAD began 18 scans and 40 guesses with the bonds half made, tried tops in 64 further arrangements of the spectators, and refined the lowest. DFT tried 3 of its lowest paths, and a lower one may exist. Moves between sites, of the spectators too, are taken to be faster than the step.", "known_errors": ["Against 15 barriers of small molecules on Ru, Rh, Ir and NiAl, derived from measurements (three are those of functionals that match molecular beams, one of them RPBE), the mean absolute error was 0.41 eV (46% of the mean size) in rev-vdW-DF2, 0.50 (55%) in r²SCAN+rVV10, 0.35 (39%) in optB88-vdW and 0.16 (18%) in RPBE. On average rev-vdW-DF2 put the 7 from the gas 0.56 eV (77%) too low, the 5 splittings on the surface 0.29 eV (31%) too low and the 3 recombinations 0.28 eV (22%) too high. In rev-vdW-DF2, 29 differences between them of over 0.2 eV (0.87 on average) were 58% off, and 86% had the right sign. So rev-vdW-DF2 missed our pass mark (0.2 eV and 25%, with differences under 50% off and 85% right in sign). RPBE met it. Trends between faces are barely tested. No measured case had a halogen, a precursor or a large ligand, or was on Mo or a silicide.", "In all 26 whole reactions that were checked against tabulated enthalpies (of metal halides, carbonyls and RuO₄), all four methods put the way from the gaseous precursor to the film too far uphill, by a mean 1.6 to 1.9 eV a molecule (47% to 57% of the mean size). Their spread doesn't show this error, and how it's shared among the steps is unknown.", "That check is of clean faces. Among spectators only two values were checked, water's binding among O on Ru and CO's barrier to burning among O on Rh (with 0.44 of a layer, against the measured 0.5), and the mean absolute error was 0.18 eV (20% of the mean size) in rev-vdW-DF2, 0.33 (37%) in r²SCAN+rVV10, 0.18 (21%) in optB88-vdW and 0.27 (30%) in RPBE. These are too few for a pass.", "A lower arrangement may exist. A fragment that is no step's reactant has seldom had such a start.", "Of 161 random states and tops on covered faces, a search twice as long from another seed found one lower by over 0.1 eV for 29 (18%), by 1.12 eV at most, and only a higher one for 25. It found one for 1 of the 2 that had none.", "In 14 random cases with no spin in the narrower cells, VASP's r²SCAN+rVV10 gave the saddles' heights over their two ends within 0.008 eV of this program's on average (1.0% of their mean size), and 0.04 eV at worst."], "outcome": "The top is a saddle that was converged on DFT's forces, with a negative curvature along its mode. DFT relaxations from its two sides gave the structures before and after it. Those could stop at 0.05 eV/Å, so either may be a shelf and no true minimum.", "top_above_the_reactants_eV": {"covered": {"rev-vdW-DF2": 1.27, "r²SCAN+rVV10": 1.3, "optB88-vdW": 1.27, "RPBE": 2.34, "range": "1.07 eV, 69% of their mean size (0.03 eV without RPBE)"}, "clean": {"r²SCAN+rVV10": 1.09, "optB88-vdW": 1.02, "RPBE": 1.16}}, "top_above_the_free_molecule_eV": {"covered": {"rev-vdW-DF2": 0.67, "r²SCAN+rVV10": 0.67, "optB88-vdW": 0.43, "RPBE": 2.7, "range": "2.27 eV, 203% of their mean size (0.24 eV without RPBE)", "signs": "agree"}, "clean": {"r²SCAN+rVV10": -0.38, "optB88-vdW": -0.49, "RPBE": 0.93}}, "rise_of_the_top_from_the_clean_face_eV": {"r²SCAN+rVV10": 1.05, "optB88-vdW": 0.92, "RPBE": 1.77, "signs": "agree"}, "rates": {"about": "By transition-state theory, at kT/h over the highest in free energy of the top and the two sides, with no tunnelling, diffusion or count of equivalent paths. Where two fragments meet, a constant is per site, and is to be multiplied by both coverages. The adsorbate's atoms vibrate harmonically on a rigid slab, with imaginary modes and those under 50 cm⁻¹ raised to that, which understates the entropy of what is loosely bound. They leave out the layer's own vibrations and the entropy of its arrangements. The products apart have no energy here, so no rise to them is counted.", "°C": [200, 300, 400], "forward": {"rev-vdW-DF2_zero_point_change_to_the_top_eV": -0.17, "rev-vdW-DF2_prefactor_over_the_top_at_300_°C_per_s": "4.5e+11", "log10_rate_constant_per_s": {"rev-vdW-DF2": [-0.1, 2.0, 3.4], "r²SCAN+rVV10": [-0.4, 1.7, 3.2], "optB88-vdW": [-0.1, 2.0, 3.4], "RPBE": [-11.5, -7.5, -4.6], "range": [11.4, 9.5, 8.0], "range_without_RPBE": [0.3, 0.3, 0.2]}}, "from_the_gas": {"about": "Of an ideal gas that is trapped at every collision, and then either leaves or takes this step, on 15 sites a nm². It assumes a free way to where the path begins, which may be a ready hole in the layer, so the real chance may be orders of magnitude lower.", "collisions_per_site_and_s_at_10_Pa": [5200.0, 4700.0, 4400.0], "log10_chance_per_collision_if_the_way_in_is_free": {"rev-vdW-DF2": [-11.7, -10.5, -9.7], "r²SCAN+rVV10": [-11.7, -10.6, -9.7], "optB88-vdW": [-9.2, -8.5, -7.9], "RPBE": [-33.4, -28.4, -24.9], "range": [24.2, 19.9, 17.0], "range_without_RPBE": [2.5, 2.1, 1.8]}}}, "in_rev-vdW-DF2": {"apart": {"ScCp3*": "it lies clear of the slab"}, "along_the_path": {"before": {"eV_against_the_top_on_the_structures_mesh": -0.88, "parting_C16–H17_Å": 1.09, "bonded": "C to 1 Sc (×5)"}, "top": {"eV_against_the_top_on_the_structures_mesh": 0.0, "parting_C16–H17_Å": 1.57, "bonded": "C to 1 Sc (×5); H to 1 Sc"}, "after": {"eV_against_the_top_on_the_structures_mesh": -0.58, "parting_C16–H17_Å": 2.83, "bonded": "C to 1 Sc (×5); H to 2 Al and 1 Sc"}}, "at_the_top": {"bonds_to_the_slab_Å": {"C12–Sc(s)": [2.48], "C14–Sc(s)": [2.39], "C16–Sc(s)": [2.42], "H17–Sc(s)": [2.06], "C18–Sc(s)": [2.44], "C20–Sc(s)": [2.51]}, "own_bonds_Å": {"Sc1–C2": 2.51, "Sc1–C4": 2.49, "C2–C4": 1.42, "Sc1–C6": 2.47, "C4–C6": 1.42, "Sc1–C8": 2.49, "C6–C8": 1.42, "Sc1–C10": 2.52, "C2–C10": 1.42, "C8–C10": 1.41, "C12–C14": 1.41, "Sc1–C16": 2.33, "C14–C16": 1.46, "C16–C18": 1.46, "C12–C20": 1.42, "C18–C20": 1.41, "Sc1–C22": 2.5, "Sc1–C24": 2.48, "C22–C24": 1.42, "Sc1–C26": 2.48, "C24–C26": 1.42, "Sc1–C28": 2.5, "C26–C28": 1.42, "Sc1–C30": 2.51, "C22–C30": 1.42, "C28–C30": 1.42}, "bader_charge_e": -0.84, "bader_charges_e": {"Sc1": 1.71, "C2": -0.15, "C4": -0.14, "C6": -0.16, "C8": -0.16, "C10": -0.13, "C12": -0.16, "C14": -0.19, "C16": -0.48, "C18": -0.18, "C20": -0.15, "C22": -0.14, "C24": -0.14, "C26": -0.16, "C28": -0.14, "C30": -0.16}, "work_function_eV": {"the_layer_alone": 3.52, "with_it": 3.31}, "wavenumbers_cm-1": "1060i 35 43 61 76 81 89 99 111 116 144 166 184 220 227 236 246 287 290 314 385 392 581 599 602 605 608 649 709 752 760 764 769 775 778 792 800 819 826 826 832 834 835 837 858 865 870 874 884 981 1005 1009 1012 1016 1035 1047 1051 1055 1056 1063 1093 1122 1128 1129 1225 1246 1251 1261 1340 1359 1362 1364 1367 1395 1398 1427 1429 1432 1435 3103 3110 3125 3127 3129 3134 3137 3141 3148 3149 3152 3156 3159 3174", "to_the_nearest_spectators_Å": ["H19–H(l) 2.09", "H15–H(l) 2.14", "H29–H(l) 2.14"]}}, "notes": ["ScCp3* is bound differently on the clean face (C to 1 Sc (×5)), so the two faces' values are of unlike states.", "In RPBE the reactant lies above the free molecule at this structure, so barriers and rates from that state mean little there."], "notes_on_the_results": {"doubts": ["The top, with the layer, moves an atom of the slab by about 1.3 Å, so it doesn't simply lie on the face as that was cut."]}, "run_times": ["a search for a fragment's layers with the learned potential PET-MAD (224 atoms): 5,656 s on 16 vCPUs (AMD EPYC).", "anneals by molecular dynamics, and relaxations with a learned potential, and not DFT (168 atoms): 98 s on one shared H100.", "relaxations with a learned potential, and not DFT (168 atoms): 2 s on one shared H100.", "rev-vdW-DF2 relaxation of a slab in our DFT code, 5 runs (168 atoms): 112 to 356 s each on 16 vCPUs (AMD EPYC, Intel Xeon).", "rev-vdW-DF2 single point on a slab in our DFT code, with a search for lower electronic states, 4 runs (168 to 199 atoms): 73 to 343 s each on 16 vCPUs (AMD EPYC, Intel Xeon).", "a search for a fragment's poses with the learned potential PET-MAD (143 atoms): 1,975 s on 16 vCPUs (AMD EPYC).", "a search for a step's saddles with the learned potential PET-MAD, 2 runs (143 to 199 atoms): 4,024 to 4,233 s each on 16 vCPUs (AMD EPYC, Intel Xeon).", "a search for a fragment's poses among spectators with the learned potential PET-MAD (199 atoms): 1,178 s on 16 vCPUs (Intel Xeon).", "rev-vdW-DF2 search for a saddle and its ends in our DFT code, with the learned potential PET-MAD choosing the steps (199 atoms): 2,740 s on 16 vCPUs (Intel Xeon).", "r²SCAN+rVV10 single point on a slab in our DFT code, with a search for lower electronic states, 2 runs (168 to 199 atoms): 270 to 328 s each on 16 vCPUs (Intel Xeon).", "optB88-vdW single point on a slab in our DFT code, with a search for lower electronic states, 2 runs (168 to 199 atoms): 111 to 151 s each on 16 vCPUs (Intel Xeon).", "RPBE single point on a slab in our DFT code, with a search for lower electronic states, 2 runs (168 to 199 atoms): 51 to 59 s each on 16 vCPUs (AMD EPYC, Intel Xeon).", "rev-vdW-DF2 force constants of an adsorbate by finite differences in our DFT code, 6 runs (199 atoms): 794 to 1,469 s each on 16 vCPUs (AMD EPYC, Intel Xeon)."]}